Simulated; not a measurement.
{"formula": "Co(NH3)2Cl2", "space_group": "C2/m", "property": "phonon spectrum", "method": {"name": "harmonic phonons by finite displacements in r²SCAN+U+rVV10", "program": "The DFT code for the forces and phonopy 4.13 for the interpolation, with our own scripts for the force constants and sums", "known_error": "In our tests of r²SCAN on magnetic insulators, mostly with a U, the highest optical frequency at Γ, without any longitudinal shift, was typically 1% from the measured one and at worst 35% (17 crystals), and the entropy, which lacks the spins' part, up to 22% too low (4)."}, "notes": ["The force constants are from frozen waves at 6 distinct wavevectors, on a superlattice that is at least 13 Å across.", "The LO–TO splitting is from Born charges and ε∞ found by perturbation theory with PBEsol+U, on the crystal as relaxed in PBEsol+U, with a U of 3.32 eV on Co, so the longitudinal modes and the highest frequency are less sure than the rest.", "The optical frequencies at Γ are without the shift of the longitudinal modes.", "The sums over the modes are given whether or not the crystal survives to each temperature, and leave out anharmonicity, thermal expansion and the spins' part.", "An instability between the calculated wavevectors could be missed, as could a weak one to a uniform strain.", "The Debye temperature is that of a Debye spectrum with the same mean frequency, and can lie far from the usual one, which rests on the sound waves.", "The dispersion's lines are in the reciprocal axes of the conventional cell, and run from Γ up to the wave that doubles the primitive cell. A point with * is interpolated, which is least sure for the lowest branches, and can make a real mode imaginary. At ζ = 0 the longitudinal modes have their shift for that direction.", "Wavevectors q are in the reciprocal axes of the conventional cell.", "The remaining notes are on the crystal's structure and ground state.", "In our tests on oxides, the gap in r²SCAN with a U missed measured ones by 0.5 eV on average, and was about as often too wide as too narrow.", "r²SCAN+U+rVV10 can choose the wrong magnetic order, or give one to a crystal that really has none.", "With a U, an order of the d orbitals can distort a crystal far more than it really does."], "caution": "Some of these results are doubtful; see the notes after them.", "values": {"has_imaginary_modes": null, "highest_frequency_cm-1": 3527, "optical_frequencies_at_gamma_cm-1": [55, 82, 83, 84, 86, 108, 121, 134, 134, 135, 143, 147, 150, 155, 168, 169, 173, 184, 188, 192, 202, 206, 212, 217, 241, 245, 255, 373, 383, 433, 438, 565, 599, 600, 612, 633, 652, 653, 672, 1252, 1254, 1280, 1307, 1602, 1618, 1623, 1634, 1640, 1652, 1681, 1700, 3392, 3396, 3396, 3400, 3478, 3479, 3481, 3484, 3506, 3506, 3511, 3513], "highest_longitudinal_frequency_at_gamma_cm-1": 3527, "frequencies_at_zone_boundary_cm-1": {"q = (1, 0, 1/2)": [38, 48, 86, 91, 96, 100, 103, 108, 114, 116, 125, 136, 138, 154, 154, 154, 166, 166, 175, 177, 180, 183, 194, 205, 212, 217, 218, 225, 247, 249, 367, 373, 432, 443, 577, 588, 618, 621, 628, 634, 650, 659, 1246, 1271, 1285, 1302, 1608, 1609, 1620, 1623, 1639, 1653, 1688, 1693, 3395, 3395, 3399, 3401, 3478, 3479, 3481, 3484, 3505, 3508, 3510, 3519], "q = (0, 0, 1/2)": [38, 46, 86, 92, 97, 100, 100, 101, 103, 117, 118, 137, 141, 143, 148, 162, 162, 176, 176, 179, 180, 191, 193, 206, 213, 217, 219, 223, 242, 250, 367, 373, 434, 442, 576, 588, 611, 624, 632, 640, 650, 652, 1247, 1270, 1288, 1301, 1607, 1609, 1623, 1623, 1640, 1652, 1686, 1694, 3395, 3396, 3398, 3401, 3478, 3479, 3481, 3483, 3505, 3507, 3511, 3519], "q = (1, 0, 0)": [46, 81, 87, 90, 91, 93, 98, 118, 119, 129, 136, 140, 144, 144, 158, 160, 164, 171, 174, 179, 185, 190, 195, 198, 203, 217, 217, 221, 233, 265, 368, 370, 428, 443, 563, 595, 602, 606, 618, 631, 650, 670, 1240, 1273, 1285, 1310, 1604, 1606, 1612, 1625, 1629, 1655, 1688, 1693, 3393, 3397, 3402, 3404, 3477, 3479, 3481, 3483, 3505, 3507, 3510, 3515], "q = (1/2, 1/2, 0)": [57, 59, 61, 78, 99, 100, 103, 107, 116, 127, 137, 138, 149, 150, 152, 166, 166, 175, 180, 190, 191, 194, 198, 200, 206, 215, 217, 221, 227, 235, 373, 374, 434, 436, 586, 587, 609, 621, 622, 640, 654, 655, 1252, 1258, 1289, 1298, 1605, 1609, 1623, 1623, 1661, 1668, 1668, 1674, 3394, 3395, 3400, 3400, 3478, 3478, 3482, 3486, 3506, 3507, 3513, 3513], "q = (1/2, 1/2, 1/2)": [66, 66, 70, 72, 84, 94, 103, 104, 123, 129, 134, 135, 141, 145, 160, 165, 168, 174, 178, 180, 194, 195, 203, 204, 214, 214, 219, 221, 228, 230, 369, 370, 437, 438, 598, 599, 613, 621, 626, 627, 643, 650, 1258, 1260, 1292, 1292, 1604, 1605, 1624, 1625, 1660, 1660, 1676, 1678, 3396, 3396, 3398, 3399, 3478, 3478, 3484, 3484, 3506, 3506, 3511, 3513]}, "dispersion_cm-1": {"(ζ, 0, 0)": {"ζ = 0": [0, 0, 0, 55, 82, 83, 84, 86, 108, 121, 134, 134, 135, 143, 147, 154, 155, 168, 169, 173, 184, 188, 192, 202, 206, 217, 241, 245, 253, 255, 373, 383, 433, 438, 565, 599, 600, 612, 633, 652, 661, 672, 1252, 1254, 1281, 1307, 1602, 1618, 1623, 1634, 1648, 1652, 1681, 1700, 3392, 3395, 3396, 3402, 3478, 3479, 3481, 3484, 3506, 3507, 3511, 3527], "ζ = 1/2*": [46, 56, 69, 86, 87, 97, 102, 103, 109, 120, 127, 131, 141, 149, 150, 155, 164, 170, 173, 175, 183, 189, 195, 199, 202, 215, 228, 239, 244, 254, 371, 376, 431, 439, 563, 599, 608, 610, 624, 633, 662, 668, 1247, 1263, 1283, 1307, 1606, 1612, 1620, 1623, 1640, 1652, 1686, 1694, 3392, 3397, 3399, 3402, 3477, 3479, 3481, 3484, 3505, 3507, 3511, 3521], "ζ = 1": [46, 81, 87, 90, 91, 93, 98, 118, 119, 129, 136, 140, 144, 144, 158, 160, 164, 171, 174, 179, 185, 190, 195, 198, 203, 217, 217, 221, 233, 265, 368, 370, 428, 443, 563, 595, 602, 606, 618, 631, 650, 670, 1240, 1273, 1285, 1310, 1604, 1606, 1612, 1625, 1629, 1655, 1688, 1693, 3393, 3397, 3402, 3404, 3477, 3479, 3481, 3483, 3505, 3507, 3510, 3515]}, "(0, ζ, 0)": {"ζ = 0": [0, 0, 0, 55, 82, 83, 84, 86, 108, 121, 134, 135, 142, 144, 147, 150, 160, 168, 169, 173, 184, 188, 192, 202, 212, 217, 241, 245, 255, 262, 373, 383, 433, 438, 565, 600, 610, 617, 633, 652, 653, 672, 1252, 1254, 1280, 1307, 1602, 1618, 1623, 1639, 1640, 1652, 1681, 1700, 3392, 3395, 3396, 3400, 3478, 3479, 3481, 3492, 3506, 3506, 3511, 3513], "ζ = 1/2*": [48, 54, 82, 83, 89, 96, 98, 103, 119, 122, 124, 130, 145, 151, 159, 166, 167, 172, 175, 185, 190, 195, 196, 202, 209, 212, 222, 227, 229, 252, 371, 376, 433, 436, 588, 588, 596, 630, 631, 634, 648, 660, 1246, 1264, 1292, 1296, 1601, 1613, 1614, 1632, 1656, 1663, 1674, 1678, 3394, 3395, 3399, 3401, 3478, 3478, 3482, 3487, 3506, 3506, 3511, 3512], "ζ = 1": [46, 81, 87, 90, 91, 93, 98, 118, 119, 129, 136, 140, 144, 144, 158, 160, 164, 171, 174, 179, 185, 190, 195, 198, 203, 217, 217, 221, 233, 265, 368, 370, 428, 443, 563, 595, 602, 606, 618, 631, 650, 670, 1240, 1273, 1285, 1310, 1604, 1606, 1612, 1625, 1629, 1655, 1688, 1693, 3393, 3397, 3402, 3404, 3477, 3479, 3481, 3483, 3505, 3507, 3510, 3515]}, "(0, 0, ζ)": {"ζ = 0": [0, 0, 0, 55, 82, 83, 84, 86, 108, 121, 134, 134, 135, 143, 147, 150, 155, 168, 171, 178, 184, 188, 192, 202, 206, 217, 238, 241, 245, 255, 373, 383, 433, 439, 565, 599, 600, 612, 633, 652, 656, 672, 1252, 1269, 1282, 1307, 1602, 1618, 1623, 1634, 1644, 1652, 1681, 1700, 3395, 3395, 3396, 3402, 3478, 3479, 3481, 3484, 3506, 3507, 3511, 3520], "ζ = 1/4*": [25, 30, 62, 75, 85, 87, 94, 99, 112, 119, 123, 133, 140, 140, 147, 155, 162, 169, 174, 179, 187, 188, 198, 199, 208, 210, 233, 234, 245, 252, 370, 378, 434, 440, 570, 593, 605, 615, 634, 645, 655, 664, 1249, 1270, 1284, 1304, 1603, 1615, 1623, 1628, 1642, 1652, 1683, 1698, 3395, 3396, 3397, 3401, 3478, 3479, 3481, 3484, 3505, 3507, 3511, 3520], "ζ = 1/2": [38, 46, 86, 92, 97, 100, 100, 101, 103, 117, 118, 137, 141, 143, 148, 162, 162, 176, 176, 179, 180, 191, 193, 206, 213, 217, 219, 223, 242, 250, 367, 373, 434, 442, 576, 588, 611, 624, 632, 640, 650, 652, 1247, 1270, 1288, 1301, 1607, 1609, 1623, 1623, 1640, 1652, 1686, 1694, 3395, 3396, 3398, 3401, 3478, 3479, 3481, 3483, 3505, 3507, 3511, 3519]}}, "density_of_states": {"bin_width_cm-1": 200, "percent_of_modes": [35, 13, 6, 10, 0, 0, 6, 0, 12, 0, 0, 0, 0, 0, 0, 0, 5, 14]}, "mean_frequency_cm-1": 1075, "mean_frequency_by_element_cm-1": {"Co": 161, "N": 567, "H": 1703, "Cl": 155}, "debye_temperature_of_the_mean_frequency_K": 2062, "widest_gap_cm-1": 1692, "branch_groups": [{"branches": 30, "range_cm-1": [0, 265], "kinetic_energy_percent": {"Cl": 40, "N": 22, "H": 21, "Co": 18}}, {"branches": 2, "range_cm-1": [366, 383], "kinetic_energy_percent": {"N": 79, "H": 17}}, {"branches": 2, "range_cm-1": [428, 444], "kinetic_energy_percent": {"N": 55, "Co": 32, "H": 12}}, {"branches": 8, "range_cm-1": [563, 672], "kinetic_energy_percent": {"H": 85, "N": 13}}, {"branches": 4, "range_cm-1": [1240, 1310], "kinetic_energy_percent": {"H": 84, "N": 16}}, {"branches": 8, "range_cm-1": [1601, 1700], "kinetic_energy_percent": {"H": 95}}, {"branches": 4, "range_cm-1": [3392, 3404], "kinetic_energy_percent": {"H": 98}}, {"branches": 4, "range_cm-1": [3477, 3492], "kinetic_energy_percent": {"H": 92}}, {"branches": 4, "range_cm-1": [3505, 3527], "kinetic_energy_percent": {"H": 92}}], "zero_point_energy_meV_per_atom": 199.9, "vibrational_free_energy_meV_per_atom": {"50 K": 200, "100 K": 198, "200 K": 188, "298 K": 173, "600 K": 101, "1000 K": -36}, "vibrational_entropy_J_per_K_mol_atoms": {"50 K": 1.7, "100 K": 5.6, "200 K": 12.4, "298 K": 17.4, "600 K": 28.1, "1000 K": 37.3}, "isochoric_heat_capacity_J_per_K_mol_atoms": {"50 K": 3.5, "100 K": 7.8, "200 K": 11.7, "298 K": 13.6, "600 K": 16.9, "1000 K": 19.5}, "isochoric_specific_heat_at_298_K_J_per_g_K": 0.912, "mean_on_site_force_constant_N_per_m": {"Co": 142, "N": 824, "H": 270, "Cl": 58}, "rms_displacement_along_one_axis_at_298_K_Å": null, "rms_displacement_along_one_axis_at_0_K_Å": null, "rms_displacement_by_axis_at_298_K_Å": null}, "structure": {"cell": {"a": 11.181, "b": 7.393, "c": 7.931, "beta": 134.55}, "sites": [["Co", "4i", 0.2461, 0, 0.495], ["N", "4i", 0.2326, 0, 0.22], ["N", "4i", 0.2352, 0, 0.747], ["H", "4i", 0.3471, 0, 0.276], ["H", "4i", 0.3502, 0, 0.9168], ["H", "8j", 0.1691, 0.1094, 0.1118], ["H", "8j", 0.1721, 0.1094, 0.7304], ["Cl", "8j", 0.0342, 0.259, 0.2827]], "relaxed_in": "r²SCAN+U+rVV10 (U = 2.3 eV on Co)", "starting_structure": "a measured one, of the deuterated compound, from the Crystallography Open Database"}, "ground_state": {"method": "r²SCAN+U+rVV10", "program": "dft", "energy_above_hull_meV_per_atom": 0, "magnetic_order": "antiferromagnetic"}, "notes_on_the_results": {"notes": ["The mode of 55 cm⁻¹ at Γ is within the calculation's noise of zero, and so might be imaginary.", "The zone's boundary is listed only where a wave doubles the cell. The softest mode there has 43% of its kinetic energy on Cl, 40% on Co and 14% on N.", "A mode at Γ or on the zone's boundary is too soft, beside the calculation's noise, to be sure of its frequency or that it's real, so the displacements are unsettled and may be far off, and the sums at 50 to 200 K are less sure than the rest.", "The forces are those of its calculated antiferromagnetic order at 0 K.", "Its d or f orbitals are ordered, and how its modes split depends on which of their states the search found.", "The remaining notes are on the crystal's structure and ground state.", "The crystal's structure is within 0.1 Å of space group Imma.", "The crystal's relaxation began in space group Imma with 22 atoms in the primitive cell, and didn't keep that symmetry.", "The lowest calculated mixture of competing phases rests on the fitted energy of Co, with which that metal's compounds are usually off by 0.1 eV for each of its atoms, and seldom by over 0.3. Alloys and other metal-rich compounds of Co are left out in r²SCAN+U+rVV10, and one of them might lower the mixture."]}, "run_times": {"this_property": ["r²SCAN+U+rVV10 single point, 162 runs (spin-polarised): from 14 s (44 atoms, 32 k-points) to 94 s (88 atoms, 16 k-points) on 16 vCPUs, summing to 1.8 h.", "PBEsol+U single point, 2 runs (44 atoms, 3×3×3 k-mesh, spin-polarised): 9 s each on 16 vCPUs (AMD EPYC).", "PBEsol+U search for the lowest filling of the orbitals (44 atoms, 8 k-points, spin-polarised, light settings): 2.4 min on 4 vCPUs (AMD EPYC).", "PBEsol+U relaxation, 2 runs (44 atoms, spin-polarised): 23 s (90 k-points, 2 steps) and 26 s (3×3×3 k-mesh, 8 steps) on 16 vCPUs (AMD EPYC).", "PBEsol+U single point with band energies, 3 runs (44 atoms, 90 k-points, spin-polarised): from 12 s (bands at 23 k-points) to 32 s (bands at 66 k-points) on 16 vCPUs (AMD EPYC), summing to 69 s.", "PBEsol+U DFPT permittivity and Born charges with their ground state (44 atoms, 36 k-points, 144-point k-mesh for the field's response in a reduced basis, spin-polarised): 5.2 min on 16 vCPUs (AMD EPYC).", "phonopy, phonon spectrum and thermal properties from given force constants (22 atoms): 14 s on 4 vCPUs (AMD EPYC).", "phonopy, phonon density of states from given force constants (22 atoms): 7 s on 4 vCPUs (AMD EPYC).", "phonopy, phonon dispersion from given force constants (22 atoms): 2 s on 4 vCPUs (AMD EPYC).", "Together these used 31 vCPU-hours."]}}